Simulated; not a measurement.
{"formula": "NaBaNbS4", "space_group": "P2_1/c", "property": "electric field gradients and quadrupole couplings", "method": {"name": "r²SCAN+rVV10", "program": "dft", "known_error": "In our tests on 74 crystals, 83 quadrupole couplings of various elements lay typically 10% from the measured ones, and within 25% four times in five, though small ones can be far off."}, "notes": ["The gradients are for atoms at rest. Vzz is the tensor's principal value of largest size. A coupling is the size of eQVzz/h, for the isotope's tabulated quadrupole moment Q (Stone, IAEA, INDC(NDS)-0833, 2021). A site's number counts its element's sites in the structure's order.", "The remaining notes are on the crystal's structure and ground state.", "The gap in r²SCAN+rVV10 is typically 20 to 30% too narrow, by our tests."], "caution": "Some of these results are doubtful; see the notes after them.", "structure": {"cell": {"a": 6.696, "b": 9.437, "c": 12.456, "beta": 110.59}, "sites": [["Na", "4e", 0.2354, 0.1105, 0.4749], ["Ba", "4e", 0.3843, 0.622, 0.655], ["Nb", "4e", 0.1142, 0.6171, 0.3155], ["S", "4e", 0.1862, 0.0747, 0.9315], ["S", "4e", 0.2057, 0.5629, 0.1602], ["S", "4e", 0.2393, 0.1608, 0.2389], ["S", "4e", 0.3209, 0.6968, 0.9093]], "relaxed_in": "r²SCAN+rVV10", "starting_structure": "a guess, made by putting other elements into another crystal's structure, and relaxing or resizing it with learned potentials"}, "values": {"sites": {"Na": {"Vzz_1e21_V_per_m2": 0.64, "asymmetry": 0.29, "Vzz_axis": "at 79° to its shortest bond (to S)", "isotope": "23Na", "quadrupole_coupling_size_MHz": 1.62, "highest_NQR_line_MHz": 0.821}, "Ba": {"Vzz_1e21_V_per_m2": -5.55, "asymmetry": 0.63, "isotope": "137Ba", "quadrupole_coupling_size_MHz": 31.7, "highest_NQR_line_MHz": 16.8}, "Nb": {"Vzz_1e21_V_per_m2": -2.09, "asymmetry": 0.92, "isotope": "93Nb", "quadrupole_coupling_size_MHz": 16.2, "highest_NQR_line_MHz": 2.5}, "S1": {"Vzz_1e21_V_per_m2": 1.1, "asymmetry": 0.72, "isotope": "33S", "quadrupole_coupling_size_MHz": 1.85, "highest_NQR_line_MHz": 0.998}, "S2": {"Vzz_1e21_V_per_m2": -0.84, "asymmetry": 0.78, "isotope": "33S", "quadrupole_coupling_size_MHz": 1.41, "highest_NQR_line_MHz": 0.773}, "S3": {"Vzz_1e21_V_per_m2": -0.89, "asymmetry": 0.82, "isotope": "33S", "quadrupole_coupling_size_MHz": 1.5, "highest_NQR_line_MHz": 0.828}, "S4": {"Vzz_1e21_V_per_m2": -1.49, "asymmetry": 0.92, "isotope": "33S", "quadrupole_coupling_size_MHz": 2.5, "highest_NQR_line_MHz": 1.42}}}, "ground_state": {"method": "r²SCAN+rVV10", "program": "dft", "energy_above_hull_meV_per_atom": 0, "magnetic_order": "none"}, "notes_on_the_results": {"notes": ["Where the asymmetry is near 1, Vzz's sign and axis say little."]}, "run_times": {"this_property": ["r²SCAN+rVV10 single point with electric field gradients (28 atoms, 60 k-points): 17 s on 16 vCPUs (Intel Xeon)."]}}